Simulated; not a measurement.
{"formula": "V5Cr4Rh", "space_group": "P4/mmm", "property": "optical response and colour of a metal", "method": {"name": "r²SCAN", "program": "dft", "known_error": "In our tests on 21 metals, its reflectance near 633 nm missed the measured one by 4 percentage points in the median, but by 19 to 28 in copper, TiN and AuAl₂, and in an earlier test by 38 in VN."}, "notes": ["The spectrum is that of independent particles, without local fields or spin–orbit coupling. The free electrons' damping isn't calculated, but taken as 0.1 eV. The transitions between bands are smeared by 0.1 eV, and their lifetimes, which would smooth peaks and dips, are left out.", "A reflectance is a flat surface's at normal incidence, and the colour is that of its mirror reflection in daylight. They and ε are means over polarisations. The film is free-standing and has that mean ε, and the sunlight is AM1.5G. The sphere is far smaller than the wavelength, and a value for a range is a mean over photon energy. The dip is the lowest clear local minimum from 390 to 750 nm, and its place is only rough.", "These are the figures of the magnetic order that is given, and can change much with that order. The plasma energy and colour can be far off if the moments are false.", "The lowest plasmon is taken as the first energy at which ε₁ rises through zero with an ε₂ under 2, or under 5 if that zero is sharp. The strongest peak of energy loss can lie far higher. Over 8 eV ε₁ often grazes zero, so the plasmon can be many eV wide, and another zero could have counted. Its energy hasn't been tested against measurement.", "The remaining notes are on the crystal's structure and ground state.", "r²SCAN puts the magnetic metals Cr, Fe and Co too low in energy beside many of their compounds, so one that has been made can seem unstable, most of all where that element is among its competing phases.", "r²SCAN can give a metal moments that are too large, or that the real one lacks, and can choose the wrong order."], "structure": {"cell": {"a": 2.945, "c": 14.808}, "sites": [["V", "1a", 0, 0, 0], ["V", "2g", 0, 0, 0.1984], ["V", "2g", 0, 0, 0.3919], ["Cr", "2h", 0.5, 0.5, 0.0993], ["Cr", "2h", 0.5, 0.5, 0.2985], ["Rh", "1d", 0.5, 0.5, 0.5]], "relaxed_in": "r²SCAN", "starting_structure": "a calculated one from the Alexandria database"}, "values": {"unscreened_plasma_energy_of_free_electrons_eV": 4.06, "least_unscreened_plasma_energy_over_polarisations_eV": 3.15, "polarisation_of_plasmon_and_onset": "across c", "lowest_plasmon_eV": 10.42, "interband_onset_eV": null, "reflectance_percent": {"450 nm": 58, "550 nm": 57, "633 nm": 54, "650 nm": 54}, "permittivity_at_633_nm": {"ε1": 12, "ε2": 27}, "dip_in_reflectance": {"wavelength_nm": 720, "reflectance_percent": 54}, "interband_ε2": {"0.5 eV": 77, "0.75 eV": 43, "1 eV": 33, "1.25 eV": 29, "1.5 eV": 26, "2 eV": 28, "3 eV": 30, "5 eV": 9.8}, "colour_CIELAB": {"L*": 80, "a*": -1, "b*": -2, "C*": 2}, "sunlight_absorbed_by_an_opaque_piece_percent": 40, "daylight_through_a_10_nm_film_percent": 13, "width_of_hyperbolic_range_eV": 0.0, "absorption_of_a_small_sphere_in_water_um2_per_um3": {"400 to 700 nm": 7.6, "700 to 1350 nm": 4.5}, "mean_interband_ε2_from_800_to_2500_nm": 38}, "ground_state": {"method": "r²SCAN", "program": "dft", "energy_above_hull_meV_per_atom": 63, "magnetic_order": "ferrimagnetic"}, "notes_on_the_results": {"notes": ["The free electrons' plasma energy is 4.06 eV (4.4 across c and 3.2 along c). The plasmon is given for light polarised across c, where the crystal conducts best. That polarisation's ε₁ first rises through zero at 0.99 eV, but with an ε₂ of 36 that is too damped to count as a plasmon. The lowest zero that is sharp, or has little loss, is the plasmon at 10.42 eV.", "Up to 8 eV, the mean ε₂ of the transitions between bands has a local peak of 32 at 2.4 eV. For light polarised across c, the ε₂ of the transitions between bands is already over 1 at 0.3 eV, the lowest energy that is looked at, so no onset is given. A clear window, in which it stays under 1 just above the plasmon, is looked for only where the plasmon lies under 5 eV.", "The absorption of a small sphere of it in water has no strong, clear peak between 0.5 and 5 eV, but rises to 36 μm² per μm³ by 5 eV. The sphere's plasmon needs ε₁ near −3.5 and a small ε₂.", "From 2.98 eV to 3.28 eV, ε₁ is negative for one polarisation and positive for another, and that is the widest of several such stretches. But to count as hyperbolic it has to be larger in size than ε₂ in both, and no such range is 0.05 eV wide. Within that stretch it comes nearest at 3.22 eV, where ε is −1.6 + 29i across c and 1.8 + 31i along c."]}, "run_times": {"this_property": ["r²SCAN single point with independent-particle optics (10 atoms, 676 k-points, 338-point k-mesh for the optics, 162 bands, k·p interpolation between the k-points, spin-polarised): 4.6 min on 4 vCPUs (AMD EPYC)."]}}